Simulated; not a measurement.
{"material": "amorphous Hf₆₁Al₂₅Zr₉Sc₅ oxide", "family": "amorphous high-κ oxides", "design": {"base": "Hf", "second": "Sc", "second_percent": 5, "third": "Zr", "third_percent": 9, "fourth": "Al", "fourth_percent": 25, "nitrogen": 0}, "nominal_atomic_percent": {"Al": 8.77, "Hf": 21.4, "O": 64.91, "Sc": 1.75, "Zr": 3.16}, "method": "One cell of this glass, which learned potentials quenched from the melt and DFT then relaxed. One cell's values scatter about the glass's. Springs kept the hot anions from pairing. So fast a quench leaves more disorder than a real glass has, and the composition may really crystallise or unmix. VASP then calculated the cells in r²SCAN+rVV10 at one k-point, without spin. A cell counts as relaxed if no force is over 0.15 eV/Å. A learned potential proposes how the ions follow a strain or a field, and directions in which it slides are pinned. That can leave one cell's modulus a fifth too high. The moduli are Voigt's averages, an upper bound. Neighbours are counted within 1.32 times the cation's usual distance to its three nearest anions, and their means are over the cations. The mean bond length averages each kind of bond's median. The formation energy is from the elements' crystals and molecules, whose runs had their own cutoff and k-meshes, with no correction. The electrons' responses are plain r²SCAN's. The spectrum is of independent electrons on a finer mesh, with the empty bands raised by HSE06's shift. Tauc's line is fitted where α is 30,000 to 200,000 per cm, and no gap is given where it ends well below the cells' lowest transitions. The index is at 633 nm, from ε∞ in a finite field, with that spectrum's dispersion.", "check_against_measurements": {"summary": "Against measurements on dense films and bulk glasses of oxides and oxynitrides, this method's mean error, and its root-mean-square error in a change, were: density 1% low and 5% (45 cases); Young's modulus 18% low and 21% (29 cases); index 1% high and 3% (34 cases); dielectric constant κ 3% low and 37% (76 cases); Tauc gap 13% low and 23% (31 cases, and 1 with no value). Over amorphous materials of all sorts, they were 1% high and 2% for 50 bond lengths, and 1% high and 13% for 53 coordination numbers. No formation energy or thermal conductivity was compared.", "properties": {"density": {"bar": "met", "least_change_taken_as_resolved": "12%"}, "Young's modulus": {"bar": "missed, with an error in a change of 21% (23% among films), against a bar of 11% and 64% for predicting no change", "least_change_taken_as_resolved": "26%"}, "refractive index": {"bar": "missed, with an error in a change of 4.1% among films, against a bar of 3.5% and 19% for predicting no change", "least_change_taken_as_resolved": "7%"}, "dielectric constant κ": {"bar": "missed, with an error in a change of 37% (45% among films), against a bar of 15% and 90% for predicting no change", "least_change_taken_as_resolved": "57%"}, "Tauc gap": {"bar": "missed, with an error in a change of 23%, against a bar of 9% and 39% for predicting no change", "least_change_taken_as_resolved": "26%"}, "mean bond length": {"bar": "missed, with an error in a change of 2.7% among films, against a bar of 2% and 22% for predicting no change", "least_change_taken_as_resolved": "4%"}, "mean coordination number": {"bar": "missed, with an error in a change of 13% (15% among films), against a bar of 10% and 69% for predicting no change", "least_change_taken_as_resolved": "17%"}}}, "atoms_in_the_cell": {"Al": 9, "Hf": 21, "O": 63, "Sc": 1, "Zr": 3}, "density_g_per_cm3": 7.652, "youngs_modulus_gpa": 112.411, "mean_coordination": 5.941, "mean_bond_length_angstrom": 2.047, "formation_energy_ev_per_atom": -3.59, "static_dielectric_constant": 18.613, "refractive_index": 2.02, "tauc_gap_ev": 5.462, "bulk_modulus_gpa": 129.003, "shear_modulus_gpa": 41.487, "electronic_dielectric_constant": 3.972, "hse06_gap_between_levels_at_gamma_ev": 5.478, "failures": [], "structure_from_the_learned_potential": {"cubic_cell_side_angstrom": 10.527, "positions_angstrom": {"Al": [[10.146, 5.742, 0.684], [2.74, 5.517, 0.642], [3.195, 10.283, 0.656], [9.721, 8.774, 0.315], [1.086, 10.34, 2.622], [4.844, 2.989, 6.668], [2.132, 7.903, 10.439], [8.432, 3.152, 5.935], [6.501, 9.42, 0.755]], "Hf": [[2.485, 4.969, 8.09], [2.926, 2.693, 1.003], [6.225, 3.378, 3.951], [9.81, 6.26, 4.577], [3.988, 8.21, 7.969], [9.67, 5.022, 7.881], [7.984, 0.573, 9.102], [6.264, 0.439, 6.397], [2.307, 8.37, 5.144], [6.594, 3.83, 8.774], [2.738, 0.511, 8.069], [6.489, 2.441, 1.062], [4.673, 0.612, 3.388], [2.79, 4.843, 4.038], [7.364, 7.113, 9.19], [9.813, 2.721, 0.033], [0.216, 8.152, 7.701], [10.021, 0.354, 5.498], [5.766, 5.958, 6.318], [7.244, 8.443, 4.059], [1.543, 2.785, 6.1]], "O": [[5.772, 7.435, 8.021], [6.547, 4.299, 2.17], [0.881, 6.151, 7.723], [4.783, 9.814, 1.545], [2.918, 6.807, 8.986], [3.277, 2.312, 7.277], [4.715, 4.538, 7.655], [10.418, 1.128, 3.387], [1.289, 0.86, 6.683], [0.571, 8.561, 9.699], [9.043, 7.111, 0.562], [7.163, 5.371, 10.25], [8.041, 1.31, 5.892], [6.62, 1.418, 2.986], [5.982, 2.045, 7.718], [9.967, 4.628, 9.862], [6.336, 7.71, 0.357], [10.168, 2.543, 5.463], [0.428, 7.527, 5.56], [7.238, 5.514, 7.796], [7.435, 9.351, 2.201], [9.37, 4.743, 1.882], [1.091, 9.759, 4.336], [2.91, 1.204, 10.067], [1.98, 2.953, 4.109], [7.763, 2.614, 9.959], [8.262, 3.411, 4.088], [2.179, 8.996, 1.446], [10.171, 9.838, 1.627], [4.368, 10.219, 7.295], [8.753, 2.167, 1.658], [2.563, 4.623, 6.058], [8.236, 9.288, 10.016], [5.265, 3.256, 10.284], [2.115, 8.954, 7.168], [1.224, 6.404, 0.638], [9.878, 1.075, 9.514], [5.86, 7.221, 2.924], [5.959, 9.948, 4.655], [3.617, 9.406, 3.933], [2.657, 4.198, 10.008], [0.847, 3.682, 7.794], [7.116, 9.936, 7.758], [3.967, 7.24, 6.175], [0.877, 2.847, 1.322], [6.552, 3.851, 5.933], [0.619, 5.069, 3.806], [8.781, 9.701, 4.384], [8.497, 6.933, 3.233], [9.219, 4.983, 5.902], [3.223, 9.3, 9.632], [8.527, 3.289, 7.749], [2.606, 0.801, 2.123], [4.807, 4.852, 4.513], [2.709, 6.925, 3.715], [4.941, 1.932, 5.085], [3.073, 4.525, 2.028], [7.128, 7.097, 5.516], [3.652, 6.987, 0.8], [9.147, 7.053, 8.256], [4.586, 2.322, 2.191], [6.562, 0.542, 0.098], [9.767, 9.724, 7.08]], "Sc": [[8.631, 0.357, 2.651]], "Zr": [[7.296, 6.16, 1.663], [4.035, 7.932, 2.488], [10.203, 3.197, 3.19]]}}, "structure_relaxed_by_dft": {"cubic_cell_side_angstrom": 10.489, "positions_angstrom": {"Al": [[10.11, 5.727, 0.686], [2.754, 5.504, 0.612], [3.183, 10.261, 0.658], [9.68, 8.749, 0.306], [1.076, 10.296, 2.614], [4.833, 2.972, 6.648], [2.126, 7.882, 10.414], [8.399, 3.129, 5.916], [6.488, 9.39, 0.732]], "Hf": [[2.49, 4.944, 8.054], [2.932, 2.694, 1.014], [6.191, 3.358, 3.933], [9.743, 6.251, 4.565], [3.974, 8.172, 7.944], [9.636, 5.009, 7.851], [7.973, 0.573, 9.015], [6.211, 0.415, 6.38], [2.288, 8.336, 5.13], [6.576, 3.819, 8.748], [2.719, 0.499, 8.045], [6.48, 2.415, 1.059], [4.646, 0.604, 3.381], [2.77, 4.84, 4.013], [7.338, 7.102, 9.151], [9.784, 2.709, 0.021], [0.203, 8.132, 7.67], [9.979, 0.357, 5.492], [5.756, 5.933, 6.289], [7.219, 8.41, 4.034], [1.539, 2.771, 6.074]], "O": [[5.748, 7.378, 7.967], [6.528, 4.281, 2.164], [0.884, 6.132, 7.68], [4.773, 9.798, 1.546], [2.91, 6.769, 8.97], [3.269, 2.306, 7.263], [4.706, 4.528, 7.626], [10.377, 1.122, 3.378], [1.293, 0.842, 6.64], [0.576, 8.534, 9.666], [9.003, 7.089, 0.536], [7.135, 5.348, 10.202], [8.002, 1.293, 5.895], [6.604, 1.402, 2.976], [5.967, 2.022, 7.699], [9.935, 4.617, 9.826], [6.296, 7.687, 0.341], [10.128, 2.53, 5.447], [0.396, 7.519, 5.551], [7.242, 5.488, 7.762], [7.413, 9.315, 2.185], [9.309, 4.742, 1.877], [1.066, 9.714, 4.322], [2.894, 1.207, 10.038], [1.946, 2.954, 4.066], [7.749, 2.598, 9.92], [8.227, 3.375, 4.07], [2.168, 8.978, 1.456], [10.129, 9.799, 1.623], [4.347, 10.172, 7.262], [8.726, 2.163, 1.651], [2.568, 4.596, 6.024], [8.201, 9.251, 9.959], [5.236, 3.238, 10.261], [2.107, 8.92, 7.158], [1.226, 6.381, 0.648], [9.865, 1.043, 9.495], [5.837, 7.194, 2.922], [5.928, 9.897, 4.628], [3.587, 9.382, 3.94], [2.644, 4.172, 9.963], [0.848, 3.661, 7.766], [7.05, 9.851, 7.731], [3.941, 7.207, 6.15], [0.874, 2.855, 1.321], [6.526, 3.823, 5.924], [0.611, 5.089, 3.788], [8.743, 9.663, 4.386], [8.482, 6.934, 3.19], [9.192, 4.939, 5.873], [3.222, 9.268, 9.607], [8.503, 3.254, 7.729], [2.6, 0.81, 2.126], [4.793, 4.848, 4.499], [2.688, 6.908, 3.701], [4.909, 1.914, 5.078], [3.081, 4.527, 2.011], [7.161, 7.032, 5.48], [3.644, 6.98, 0.796], [9.117, 7.034, 8.216], [4.583, 2.338, 2.221], [6.549, 0.54, 0.071], [9.703, 9.733, 7.115]], "Sc": [[8.591, 0.367, 2.649]], "Zr": [[7.274, 6.12, 1.655], [4.021, 7.915, 2.48], [10.173, 3.192, 3.176]]}}, "run_times": ["melt and quench on the learned potential PET-MAD-S 1.6 (with VASP's single points, to correct its pressure), 6 runs (97 to 102 atoms): 5,771 to 10,113 s each on 4 vCPUs (AMD EPYC).", "r²SCAN+rVV10 relaxation in VASP, 6 runs (97 to 102 atoms): 307 to 1,034 s each on 16 vCPUs (AMD EPYC).", "r²SCAN response to a field in VASP, 4 runs (97 to 102 atoms): 1,002 to 2,193 s each on 16 vCPUs (AMD EPYC, Intel Xeon).", "r²SCAN+rVV10 force constants in VASP, 4 runs (97 to 102 atoms): 335 to 822 s each on 16 vCPUs (AMD EPYC, Intel Xeon).", "r²SCAN+rVV10 elastic constants in VASP, 6 runs (97 to 102 atoms): 684 to 1,364 s each on 16 vCPUs (AMD EPYC, Intel Xeon).", "HSE06 levels in VASP, 4 runs (97 to 102 atoms): 135 to 341 s each on 16 vCPUs (AMD EPYC, Intel Xeon).", "r²SCAN optical spectrum in VASP, 4 runs (97 to 102 atoms): 370 to 982 s each on 16 vCPUs (AMD EPYC)."]}